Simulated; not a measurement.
{"formula": "FeNi2Rh9", "space_group": "P4/mmm", "property": "plasma frequency and Fermi velocity", "method": {"name": "r²SCAN", "program": "The DFT code and BoltzTraP2 26.3.1", "known_error": "In our tests on 28 metals, its plasma frequencies missed the measured ones by 13% in the median and were mostly too high, most of all in the magnets Fe and FeSn, at 1.7 and 2.6 times the measured."}, "notes": ["BoltzTraP2 interpolated the bands from 2052 irreducible k-points. The sums over the Fermi surface are at 300 K, without spin–orbit coupling. The plasma frequency is Drude's, unscreened. All electrons are taken to have one mean free path λ, which isn't calculated. Correlations that make electrons heavier are left out.", "These are the figures of the magnetic order that is given, and can change much with that order.", "The remaining notes are on the crystal's structure and ground state.", "r²SCAN puts the magnetic metals Cr, Fe and Co too low in energy beside many of their compounds, so one that has been made can seem unstable, most of all where that element is among its competing phases.", "r²SCAN can give a metal moments that are too large, or that the real one lacks, and can choose the wrong order."], "structure": {"cell": {"a": 3.758, "c": 11.264}, "sites": [["Fe", "1a", 0, 0, 0], ["Ni", "2g", 0, 0, 0.3361], ["Rh", "1c", 0.5, 0.5, 0], ["Rh", "2e", 0, 0.5, 0.5], ["Rh", "2h", 0.5, 0.5, 0.3336], ["Rh", "4i", 0, 0.5, 0.1685]], "relaxed_in": "r²SCAN", "starting_structure": "a calculated one from the Alexandria database"}, "values": {"plasma_frequency_eV": 5.95, "rms_fermi_velocity_1e5_m_per_s": 4.34, "resistivity_times_mean_free_path_1e-16_ohm_m2": 6.74, "lowest_plasma_frequency_eV": 5.5, "highest_plasma_frequency_eV": 6.16, "resistivity_times_mean_free_path_along_best_axis_1e-16_ohm_m2": 6.22, "resistivity_times_mean_free_path_along_worst_axis_1e-16_ohm_m2": 8.08, "spin_polarisation_of_current_percent": 19}, "ground_state": {"method": "r²SCAN", "program": "dft", "energy_above_hull_meV_per_atom": 29, "magnetic_order": "ferromagnetic"}, "notes_on_the_results": {"notes": ["The plasma frequency is 6.16 eV in the ab plane and 5.50 along c, with a root mean square of 5.95.", "The resistivity times λ is 6.22 × 10⁻¹⁶ Ω m² in the ab plane and 8.08 along c, with a harmonic mean of 6.74.", "The mean plasma frequency is 4.58 eV for the majority spin and 3.80 eV for the minority spin, which add in squares. In these sums the two spins have 0.35 and 0.60 states per eV and atom, with root-mean-square velocities of 5.49 and 3.49 × 10⁵ m/s. With one relaxation time, the current's spin polarisation is 19%, in favour of the majority spin."]}, "run_times": {"this_property": ["r²SCAN single point with band energies, 17 runs (12 atoms, 588 k-points, spin-polarised): from 22 s (bands at 293 k-points) to 1.7 min (bands at 320 k-points) on 16 vCPUs, summing to 14 min.", "BoltzTraP2, band interpolation and Boltzmann transport, 5 runs (12 atoms): from 10 s (31 bands, 56 irreducible k-points) to 47 s (32 bands, 2,052 irreducible k-points) on 4 vCPUs (Intel Xeon), summing to 1.8 min.", "Together these used 3.8 vCPU-hours."]}}